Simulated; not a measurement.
{"formula": "CaSnVF6", "space_group": "P-31c", "property": "orbital make-up of the electronic states", "method": {"name": "r²SCAN+U (U = 1 eV on V), with Löwdin's projections of the states", "program": "our DFT code", "known_error": "In our tests on eleven compounds of Cr to Ni, VASP's U, which acts on other orbitals than our DFT code's, gave the d states 1 to 9 points more of the valence edge, in one made the lowest empty state another band's, and moved the d states' centre up by up to 0.4 eV and the anion's p down by up to 0.6 in the five where those were compared, while another choice of orbitals often changes a share by 10 to 60% of itself."}, "notes": ["Our DFT code projects the states on free atoms' orbitals, made orthogonal by Löwdin's method, and our own script averages over energy, so counts and shares are approximate.", "A shell's centre is the mean energy of the middle 80% of its filled states, over all its element's atoms, and its marks are the means around their 10% and 90% points. Its count includes its share of the bonds, so a formally empty shell has one too.", "What a shell has below the lowest energy that is counted, as in the 2s bands of N, O and F, is left out, so its count can be short.", "Energies are from the valence-band top, and states are counted down to −12 eV, or −17 for Sn 5s. A shell may have gaps between its marks, so its centre is a mean and needn't be a level. Weight in a distant band can pull a mark far out, and the centre too.", "The U lowers the filled states of the shell that it acts on and raises the empty ones, so these figures depend on its size.", "The shares of the highest filled and the lowest empty state are means over any states that are degenerate with them. Those within 0.3 eV can differ, since a flatter band nearby can outweigh that state.", "The rest of the states lies in shells that aren't named, such as most elements' outer s, or in no orbital, as between the atoms. Most metals' empty p shells aren't projected on, so their neighbours' counts and shares take in part of that weight.", "The empty d shell of Ca is projected on for the shares, and not for the counts.", "The d shell of Ca is wide enough to take in part of the neighbours' states, so its weight in the filled states can be too high.", "These states are calculated without spin–orbit coupling, which would split Sn 5p.", "The remaining notes are on the crystal's structure and ground state.", "In our tests on five chlorides and bromides, the gap in r²SCAN with a U was up to 1.5 eV too narrow. We have tested no fluoride, whose gap may be several eV too narrow.", "r²SCAN+U can choose the wrong magnetic order, or give one to a crystal that really has none."], "caution": "The crystal's structure or ground state is in some doubt; see the notes after the results.", "values": {"filled_shells": {"Sn 5s": {"electrons_per_atom": 1.9, "centre_eV": -5.4, "lower_mark_eV": -8.9, "upper_mark_eV": -2.6}, "Sn 5p": {"electrons_per_atom": 0.7, "centre_eV": -6.93, "lower_mark_eV": -7.4, "upper_mark_eV": -5.9}, "V 3d": {"electrons_per_atom": 3.4, "centre_eV": -0.76, "lower_mark_eV": -6.5, "upper_mark_eV": 0.0}, "F 2p": {"electrons_per_atom": 5.7, "centre_eV": -6.14, "lower_mark_eV": -7.2, "upper_mark_eV": -5.2}}, "shares_within_0.3_eV_of_the_valence_band_top_percent": {"V 3d": 91, "F 2p": 7, "Sn 5p": 1}, "shares_within_0.3_eV_of_the_conduction_band_bottom_percent": {"Sn 5p": 69, "F 2p": 10, "V 3d": 1, "Ca 3d": 1, "the rest": 20}, "shares_of_the_highest_filled_state_percent": {"V 3d": 87, "F 2p": 11, "Sn 5s": 1}, "shares_of_the_lowest_empty_state_percent": {"Sn 5p": 67, "F 2p": 9, "Ca 3d": 1, "the rest": 23}, "other_spins_edge_below_the_valence_band_top_eV": 2.37, "other_spins_edge_above_the_conduction_band_bottom_eV": 0.1, "top_and_bottom_have_opposite_spins": false}, "structure": {"cell": {"a": 5.732, "c": 9.823}, "sites": [["Ca", "2c", "1/3", "2/3", 0.25], ["Sn", "2b", 0, 0, 0], ["V", "2d", "2/3", "1/3", 0.25], ["F", "12i", 0.0217, 0.3615, 0.6361]], "relaxed_in": "r²SCAN+U (U = 1 eV on V)", "starting_structure": "a calculated one from the Alexandria database"}, "ground_state": {"method": "r²SCAN+U", "program": "our DFT code", "energy_above_hull_meV_per_atom": 126, "magnetic_order": "ferromagnetic", "kind_of_order_is_decided_in_this_method": false}, "notes_on_the_results": {"notes": ["The remaining notes are on the crystal's structure and ground state.", "The magnetic order is undecided, since the lowest states are too close to rank with confidence.", "The gap depends on the order: in r²SCAN+U and on the same k-points, another state, with opposed spins and no net moment, has a gap that is 0.08 eV wider."]}, "run_times": {"this_property": ["Our DFT code, r²SCAN+U single point with density of states, 2 runs (18 atoms, 75 k-points, 726-point k-mesh for the density of states, spin-polarised): 31 to 33 s each on 16 vCPUs (AMD EPYC).", "Of these, the runs added for the analysis of the shells (methods run: r²SCAN+U) used 8.3 vCPU-minutes.", "Of these, the runs added for the analysis of the band edges (methods run: r²SCAN+U) used 8.8 vCPU-minutes.", "A calculation may also rest on runs that weren't added for it."]}}